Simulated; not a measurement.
{"formula": "ZrRh5Zn2", "space_group": "I4/mmm", "property": "orbital make-up of the electronic states", "method": {"name": "r²SCAN, with Löwdin's projections of the states", "program": "our DFT code", "known_error": "In our tests on 61 crystals, our DFT code and VASP agreed within 0.05 eV on a centre and 1 point on a share nine times in ten, but another choice of orbitals often changes a share by 10 to 60% of itself, and typically moves a centre by 0.1 eV, or by 0.3 for an early metal's d and 0.7 for a metal's p."}, "notes": ["Our DFT code projects the states on free atoms' orbitals, made orthogonal by Löwdin's method, and our own script averages over energy, so counts and shares are approximate.", "A shell's centre is the mean energy of the middle 80% of its filled states, over all its element's atoms, and its marks are the means around their 10% and 90% points. Its count includes its share of the bonds, so a formally empty shell has one too.", "In our tests against measurement (in arXiv:1505.05245 and arXiv:2007.11150), r²SCAN put the d states of Zn and Cd 1.6 to 3.2 eV too high.", "Energies are from the Fermi level, and states are counted down to −12 eV, or −17 for Zr 4d and Zn 3d. A shell may have gaps between its marks, so its centre is a mean and needn't be a level. Weight in a distant band can pull a mark far out, and the centre too.", "Densities of states are of both spins, and are converged to about 5%, except beside narrow peaks and in dips. Those at the Fermi level are averaged over about 0.1 eV, so beside a steep edge they take in its tail.", "The rest of the states lies in shells that aren't named, such as most elements' outer s, or in no orbital, as between the atoms. Most metals' empty p shells aren't projected on, so their neighbours' counts and shares take in part of that weight."], "structure": {"cell": {"a": 4.037, "c": 14.024}, "sites": [["Zr", "2a", 0, 0, 0], ["Rh", "2b", 0, 0, 0.5], ["Rh", "8g", 0, 0.5, 0.1336], ["Zn", "4e", 0, 0, 0.2499]], "relaxed_in": "r²SCAN", "starting_structure": "a calculated one from the Alexandria database"}, "values": {"filled_shells": {"Zr 4d": {"electrons_per_atom": 2.9, "centre_eV": -2.85, "lower_mark_eV": -4.7, "upper_mark_eV": -0.8}, "Rh 4d": {"electrons_per_atom": 8.4, "centre_eV": -2.45, "lower_mark_eV": -4.5, "upper_mark_eV": -0.7}, "Zn 3d": {"electrons_per_atom": 10.0, "centre_eV": -7.01, "lower_mark_eV": -7.3, "upper_mark_eV": -6.1}}, "states_at_the_fermi_level_per_eV_per_atom": 0.48, "mean_states_per_eV_per_atom_in_ranges_from_the_fermi_level": {"−1.5 to 0 eV": 1.15, "−0.3 to 0 eV": 0.53, "0 to 0.3 eV": 0.61, "0 to 1.5 eV": 0.48}, "shares_at_the_fermi_level_percent": {"Rh 4d": 74, "Zr 4d": 7, "Zn 3d": 1, "the rest": 18}, "states_at_the_fermi_level_per_eV_per_atom_of_its_element": {"Zr 4d": 0.28, "Rh 4d": 0.56, "Zn 3d": 0.016}}, "ground_state": {"method": "r²SCAN", "program": "our DFT code", "energy_above_hull_meV_per_atom": 22, "magnetic_order": "none"}, "notes_on_the_results": {"notes": ["Within 1.5 eV of the Fermi level the density of states, per eV and atom and averaged over about 0.1 eV, is highest (1.91) at the lower end of that range. Within 1.5 eV of the Fermi level it is lowest (0.29) at +1.00 eV."]}, "run_times": {"this_property": ["Our DFT code, r²SCAN single point with density of states (8 atoms, 9×9×9 k-mesh, 17×17×17 k-mesh for the density of states): 21 s on 16 vCPUs (AMD EPYC)."]}}